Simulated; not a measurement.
{"formula": "BAs", "crystal": "BAs", "space_group": "F-43m", "property": "how much a point defect lowers the lattice thermal conductivity", "of": {"defect": "Zn between the atoms", "charge": 2, "unpaired_electrons": 0, "masses_amu": {"Zn": 65.4}, "1e20_per_cm3_as_percent_of_the_atoms": 0.14}, "series": ["Defects between the atoms in BAs, at a charge of +2, as scatterers of heat", "Zn between the atoms in BAs, at each charge, as a scatterer of heat", "Zn between the atoms in different crystals, at a charge of +2, as a scatterer of heat"], "method": {"programs": "VASP 6.6.1 for the forces, phono3py 4.13 for three-phonon scattering and the Boltzmann equation, FourPhonon 1.3 for four-phonon scattering, and our own scripts for the sum over the three lowest branches, isotope scattering (by Tamura's formula), relaxations, force constants and T-matrix", "steps": ["The defect's spin and starting structure were taken from a separate search of ours in VASP, among several structures. By that search's energies in r²SCAN, set against HSE06's band edges, this is its stable charge for Fermi levels from 0 to 1.03 eV above the valence-band top, in a gap of 1.83 eV.", "It was relaxed in r²SCAN in supercells of 64 and 216 sites, and from r²SCAN's structure in HSE06 and in PBEsol in 64, each at that method's own lattice constants, in a uniform background charge. Since one k-point can distort a defect in the small supercell, r²SCAN relaxed it there with 4 symmetric ones, and the force that one alone then leaves was taken out of the other two methods' relaxations. Its distances and stretching constants are given for the large supercell in r²SCAN, and for the small one in the other two.", "In each of those, force constants were calculated for the guest and its first neighbours, and for any far-moved or spin-bearing atoms and their neighbours, by moves of ±0.02 Å, with symmetry used for equivalent atoms. HSE06 and PBEsol take the change from the small supercell to the large one from r²SCAN. Further out, to about 9 Å, the change in the force constants comes from the defect's strain and the pure crystal's third-order constants.", "Each phonon's rate of scattering is the T-matrix's, which holds to all orders for one defect in an endless crystal (after Mingo and others, 2010). It's averaged over the defect's orientations, multiplied by the concentration, and added to the phonon's other rates. A rate that is given for a frequency is a weighted mean over the phonons within about 12% of it, each scaled to it as the fourth power (or within about 20% and as the square, for the pure crystal's). So near a sharp resonance it can be far from the rate at that very frequency. Mass and bonds interfere, so their separate parts don't add up to the whole. A resonance here is a frequency at which one scattering channel's phase shift rises through an odd multiple of π/2, where that channel scatters as strongly as it can. It may be sharp or very broad, and is counted only if the shift goes on by at least 0.1π before it falls back. The shifts are found with the crystal's spectrum smoothed over about 0.2% of its highest frequency, so a resonance that needs a sharper feature of that spectrum, such as a flat band's edge, isn't counted. In 200 tests on coarser grids of frequencies and wavevectors, 96% gave the same result within 3%. In the others the lowest resonance moved by up to 60%, or was found on only one grid.", "The pure crystal was relaxed in each method, at 0 K and with no thermal expansion. HSE06's was relaxed in r²SCAN with the hybrid's change in the forces and stress added, as found in a supercell of 64 atoms.", "Its harmonic force constants come from moving each atom by ±0.02 Å, in r²SCAN in a supercell of 216 atoms. HSE06's and PBEsol's are those, plus the method's own difference from r²SCAN in 64 atoms. Each supercell has one k-point, away from Γ, and a cutoff of 420 eV. The dipoles' long-range part has VASP's Born charges in PBEsol, and the electronic permittivity in r²SCAN from our DFT code.", "Its third- and fourth-order constants were fitted to the forces in small, randomly shaken supercells, in r²SCAN and in PBEsol. HSE06 has no fit of its own. It takes r²SCAN's, with the third order multiplied by 1.04, the ratio of the two methods' cubic forces in one shaken supercell.", "The conductivity is the lattice's alone, with three-phonon, four-phonon and natural isotope scattering, and is a mean over directions unless one is named. Relaxation times were summed over a mesh of 29,791 wavevectors, except in the three lowest branches, which our own script summed over 6,000 distinct ones that crowd towards Γ. There the three- and four-phonon rates are interpolated, with the three-phonon ones near Γ calculated on meshes two and four times as fine. For longer waves than were calculated, both are taken to fall as the square of the frequency. What the full solution of the Boltzmann equation adds to the relaxation times' result was taken from a mesh of 9,261 wavevectors, and the tunnelling between branches was added."], "known_error": "This method missed our pass mark against measurements at 300 K. For 11 impurities that give few free carriers, r²SCAN's added thermal resistivity is typically off by a factor of 1.6, either way, where the mark was 1.5. The worst three are off by 2.5 to 3, and the conductivity itself typically by 22%. Of 21 pairs of their samples that differ clearly, 15 are in the right order. A twelfth impurity gave no result. No interstitial is in that check. It's much worse for dopants that give free carriers. For five in Si, 3C-SiC and GaN, the measured added resistivity is typically four times r²SCAN's, and can be far more, probably because the carriers' own scattering is left out. So these values aren't those of a crystal with that many free carriers. The change in the force constants is cut off beyond the nearest atoms, in every method alike. Against r²SCAN's own forces for a frozen sound wave, on ten dopants, that put the bonds' part of the scattering off by about 10% in the middle of the acoustic band, and by a typical factor of 1.5 (2.7 at worst) at the lowest frequencies tested, either way. Against published calculations of 12 defects, r²SCAN's added resistivity is within 40% for nine. For three shallow dopants it's about two to four times smaller than theirs, which we haven't explained."}, "results": {"r²SCAN": {"mean_conductivity_at_300_K_without_free_carriers_W_per_m_K": {"pure": 1450, "1e17 per cm³": 1400, "1e18 per cm³": 1120, "1e19 per cm³": 447, "1e20 per cm³": 123, "1e21 per cm³": 45.7}, "defects_per_cm3_that_lower_it_by": {"a tenth": 3.6e+17, "half": 3.8e+18}, "with_1e20_defects_per_cm3": {"fall_at_300_K_percent": 92, "added_thermal_resistivity_at_300_K_m_K_per_kW": 7.5, "conductivity_at_300_K_with_part_of_the_scattering_W_per_m_K": {"the change of the bonds alone, as if the guest had no mass": 164}, "other_conductivities_W_per_m_K": {"at 200 K": {"pure": 2620, "with_defects": 172}, "at 400 K": {"pure": 882, "with_defects": 102}, "at 600 K": {"pure": 435, "with_defects": 80.5}, "with boundaries that limit free paths to 20 nm, at 300 K": {"pure": 24.7, "with_defects": 16.8}, "with boundaries that limit free paths to 100 nm, at 300 K": {"pure": 111, "with_defects": 39.1}, "with boundaries that limit free paths to 1000 nm, at 300 K": {"pure": 617, "with_defects": 70.8}}, "below_which_half_of_the_heat_is_carried_by_relaxation_times_at_300_K": {"frequency_THz": {"pure": 5.7}, "free_path_nm": {"pure": 870}}, "mean_scattering_rates_of_phonons_at_300_K_per_ns": {"1.5 THz": {"by_the_defects": 0.38, "by_their_bonds_alone": 0.13, "in_the_pure_crystal": 3.8}, "2 THz": {"by_the_defects": 1.6, "by_their_bonds_alone": 0.46, "in_the_pure_crystal": 7.9}, "3 THz": {"by_the_defects": 27, "by_their_bonds_alone": 3.4, "in_the_pure_crystal": 8.1}, "4 THz": {"by_the_defects": 130, "by_their_bonds_alone": 21, "in_the_pure_crystal": 4.7}, "6 THz": {"by_the_defects": 85, "by_their_bonds_alone": 74, "in_the_pure_crystal": 3.8}, "8 THz": {"by_the_defects": 58, "by_their_bonds_alone": 78, "in_the_pure_crystal": 9.2}}}, "lowest_resonance": {"frequency_THz": 3.9}, "the_guest's_neighbours": [{"to": "4 B", "distance_Å": 2.15, "stretching_constant_eV_per_Å2": 4.9}, {"to": "6 As", "distance_Å": 2.52, "stretching_constant_eV_per_Å2": 4.8}], "principal_stiffnesses_against_moving_that_atom_alone_eV_per_Å2": {"Zn": [10.4, 10.4, 10.4]}}, "HSE06": {"mean_conductivity_at_300_K_without_free_carriers_W_per_m_K": {"pure": 1620, "1e17 per cm³": 1560, "1e18 per cm³": 1210, "1e19 per cm³": 464, "1e20 per cm³": 128, "1e21 per cm³": 48.2}, "defects_per_cm3_that_lower_it_by": {"a tenth": 3.1e+17, "half": 3.3e+18}, "with_1e20_defects_per_cm3": {"fall_at_300_K_percent": 92, "added_thermal_resistivity_at_300_K_m_K_per_kW": 7.2, "conductivity_at_300_K_with_part_of_the_scattering_W_per_m_K": {"the change of the bonds alone, as if the guest had no mass": 176}, "other_conductivities_W_per_m_K": {"at 200 K": {"pure": 2810, "with_defects": 183}, "at 400 K": {"pure": 1010, "with_defects": 105}, "at 600 K": {"pure": 505, "with_defects": 83.4}, "with boundaries that limit free paths to 20 nm, at 300 K": {"pure": 25.3, "with_defects": 16.9}, "with boundaries that limit free paths to 100 nm, at 300 K": {"pure": 114, "with_defects": 39.1}, "with boundaries that limit free paths to 1000 nm, at 300 K": {"pure": 657, "with_defects": 72.0}}, "below_which_half_of_the_heat_is_carried_by_relaxation_times_at_300_K": {"frequency_THz": {"pure": 5.8}, "free_path_nm": {"pure": 960}}, "mean_scattering_rates_of_phonons_at_300_K_per_ns": {"1.5 THz": {"by_the_defects": 0.34, "by_their_bonds_alone": 0.11, "in_the_pure_crystal": 3.2}, "2 THz": {"by_the_defects": 1.4, "by_their_bonds_alone": 0.39, "in_the_pure_crystal": 6.8}, "3 THz": {"by_the_defects": 20, "by_their_bonds_alone": 2.9, "in_the_pure_crystal": 7.6}, "4 THz": {"by_the_defects": 130, "by_their_bonds_alone": 19, "in_the_pure_crystal": 4.7}, "6 THz": {"by_the_defects": 90, "by_their_bonds_alone": 74, "in_the_pure_crystal": 3.5}, "8 THz": {"by_the_defects": 64, "by_their_bonds_alone": 83, "in_the_pure_crystal": 8.4}}}, "lowest_resonance": {"frequency_THz": 4.1}, "the_guest's_neighbours": [{"to": "4 B", "distance_Å": 2.14, "stretching_constant_eV_per_Å2": 5.3}, {"to": "6 As", "distance_Å": 2.5, "stretching_constant_eV_per_Å2": 5.3}], "principal_stiffnesses_against_moving_that_atom_alone_eV_per_Å2": {"Zn": [11.4, 11.4, 11.4]}}, "PBEsol": {"mean_conductivity_at_300_K_without_free_carriers_W_per_m_K": {"pure": 1250, "1e17 per cm³": 1220, "1e18 per cm³": 994, "1e19 per cm³": 425, "1e20 per cm³": 123, "1e21 per cm³": 46.3}, "defects_per_cm3_that_lower_it_by": {"a tenth": 4.2e+17, "half": 4.5e+18}, "with_1e20_defects_per_cm3": {"fall_at_300_K_percent": 90, "added_thermal_resistivity_at_300_K_m_K_per_kW": 7.3, "conductivity_at_300_K_with_part_of_the_scattering_W_per_m_K": {"the change of the bonds alone, as if the guest had no mass": 166}, "other_conductivities_W_per_m_K": {"at 200 K": {"pure": 2250, "with_defects": 175}, "at 400 K": {"pure": 770, "with_defects": 101}, "at 600 K": {"pure": 382, "with_defects": 78.6}, "with boundaries that limit free paths to 20 nm, at 300 K": {"pure": 24.3, "with_defects": 16.3}, "with boundaries that limit free paths to 100 nm, at 300 K": {"pure": 108, "with_defects": 37.6}, "with boundaries that limit free paths to 1000 nm, at 300 K": {"pure": 569, "with_defects": 68.8}}, "below_which_half_of_the_heat_is_carried_by_relaxation_times_at_300_K": {"frequency_THz": {"pure": 5.4}, "free_path_nm": {"pure": 840}}, "mean_scattering_rates_of_phonons_at_300_K_per_ns": {"1.5 THz": {"by_the_defects": 0.41, "by_their_bonds_alone": 0.13, "in_the_pure_crystal": 3.5}, "2 THz": {"by_the_defects": 1.8, "by_their_bonds_alone": 0.47, "in_the_pure_crystal": 7.3}, "3 THz": {"by_the_defects": 33, "by_their_bonds_alone": 3.9, "in_the_pure_crystal": 6.9}, "4 THz": {"by_the_defects": 110, "by_their_bonds_alone": 31, "in_the_pure_crystal": 4.9}, "6 THz": {"by_the_defects": 91, "by_their_bonds_alone": 75, "in_the_pure_crystal": 4.0}, "8 THz": {"by_the_defects": 54, "by_their_bonds_alone": 65, "in_the_pure_crystal": 11}}}, "lowest_resonance": {"frequency_THz": 3.8}, "the_guest's_neighbours": [{"to": "4 B", "distance_Å": 2.14, "stretching_constant_eV_per_Å2": 5.0}, {"to": "6 As", "distance_Å": 2.51, "stretching_constant_eV_per_Å2": 5.0}], "principal_stiffnesses_against_moving_that_atom_alone_eV_per_Å2": {"Zn": [10.6, 10.6, 10.6]}}}, "agreement": "At 300 K, 1e20 of these defects per cm³ lower the mean conductivity by 92% in r²SCAN, 92% in HSE06 and 90% in PBEsol. So the methods agree closely on the added resistivity, whose largest value is 1.04 times the smallest. The lowest resonance is at 3.9 THz in r²SCAN, 4.1 THz in HSE06 and 3.8 THz in PBEsol.", "structure": {"host": {"cell_in_Å": {"r²SCAN": {"a": 4.787}, "HSE06": {"a": 4.768}, "PBEsol": {"a": 4.778}}, "sites_in_r²SCAN": [["B", "4a", 0.0, 0.0, 0.0], ["As", "4c", 0.25, 0.25, 0.25]], "starting_structure": "a measured one from the Crystallography Open Database"}, "the_guest's_place_in_r²SCAN_as_fractions_of_the_cell": [0.25, 0.25, 0.75], "nearby_atoms_in_r²SCAN_in_Å_from_the_guest_with_x_along_a_and_y_in_the_plane_of_a_and_b": [["Zn", 0.0, 0.0, 0.0], ["B", -1.24, -1.24, 1.24], ["B", 1.24, 1.24, 1.24], ["B", -1.24, 1.24, -1.24], ["B", 1.24, -1.24, -1.24], ["As", 0.0, 0.0, 2.52], ["As", -2.52, 0.0, 0.0], ["As", 0.0, 2.52, 0.0], ["As", 0.0, -2.52, 0.0], ["As", 2.52, 0.0, 0.0], ["As", 0.0, 0.0, -2.52]]}, "notes": {"on all the methods": ["These values are for this defect alone, spread at random, with no clusters or precipitates. The higher concentrations may be far more than the crystal can dissolve.", "A charged defect comes with free carriers or with other defects that balance its charge, and their own scattering is left out, as is any heat that carriers conduct. For a shallow dopant, the free carriers can scatter more than the dopant does.", "Spin–orbit coupling is left out.", "In r²SCAN, the added resistivity at 1e20 per cm³ changes by 4.6% without the finest mesh of wavevectors, by relaxation times.", "The pure crystal's own force constants and scattering rates were calculated once beforehand, in 80 core-hours, which the runs below leave out.", "VASP prints its BRMIX warning once in a charged cell's first, rough run, since that starts from neutral atoms' density. That one is harmless."]}, "run_times": ["r²SCAN relaxation in VASP, 2 runs (65 to 217 atoms): 347 to 942 s each on 32 vCPUs (AMD EPYC, Intel Xeon).", "r²SCAN relaxation in VASP (65 atoms): 1,796 s on 16 vCPUs (Intel Xeon).", "r²SCAN force constants in VASP (65 atoms): 746 s on 16 vCPUs (AMD EPYC).", "the change in the force constants, and the supercell's stability, 4 runs: 1 to 3 s each on 4 vCPUs (AMD EPYC, Intel Xeon).", "r²SCAN force constants in VASP, 2 runs (217 atoms): 645 to 1,436 s each on 32 vCPUs (AMD EPYC, Intel Xeon).", "the T-matrix, and the Boltzmann equation in phono3py, 3 runs: 274 to 386 s each on 16 vCPUs (AMD EPYC, Intel Xeon).", "the scattering's phase shifts, for any resonances, 3 runs: 68 to 77 s each on 16 vCPUs (AMD EPYC).", "HSE06 relaxation in VASP (65 atoms): 270 s on 16 vCPUs (AMD EPYC).", "HSE06 force constants in VASP (65 atoms): 1,532 s on 16 vCPUs (AMD EPYC).", "PBEsol relaxation in VASP (65 atoms): 33 s on 16 vCPUs (AMD EPYC).", "PBEsol force constants in VASP (65 atoms): 172 s on 16 vCPUs (Intel Xeon)."]}